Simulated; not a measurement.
{"material": "amorphous SiO₂/largely crystalline HfO₂ with an oxide layer of 75% Sc and 25% Be", "family": "dipole layers between amorphous silica and largely crystalline hafnia", "design": {"dopant": "Be", "codopant": "Sc", "share": 75}, "added_cations_1e14_per_cm2": {"Be": 1.81, "Sc": 5.44}, "method": "Learned potentials made this structure. NEP89 quenched the two films, and PET-MAD relaxed them, and then, with every mass set to 25 u, melted the middle of the stack at 5000 K, held it at 3200 K for 4.5 ps, cooled it to 1400 K in 9 ps and then to 100 K, and relaxed it. r²SCAN at 500 eV (PAW, Γ point, dipole correction) then relaxed it for up to 12 steps, towards 0.12 eV/Å. Atoms tagged 0 stayed where the potentials put them, and those tagged 2 moved as one body. The undoped stacks' and crystalline oxides' values were calculated beforehand in the DFT code, with the same PAW files. A threshold shift is the vacuum step of a blank, which is the same stack with a layer of HfO₂, less this stack's.", "check_against_measurements": "This method missed its check: for six elements, differences between mean shifts were 0.32 V off, where 0.25 was allowed and predicting no change gives 0.44. That supports a large change's direction, and not its size. The other quantities are unchecked. No measured shift was compared for Be. Measured with Sc alone, in other stacks: −0.05 V for a whole film of its oxide, with fixed charge taken out (Adachi et al., ECS Transactions 11(4), 157, 2007).", "limits": "There is no silicon channel, gate metal or fixed charge, and the layer was put at the interface by hand. The potentials have no explicit long-range electrostatics. PET-MAD's energies favour large dipoles more than r²SCAN's do, so it probably exaggerates differences between layers. The slab's free faces can set its gap. The melt's height is fixed by an assumed volume for each oxide, which the added thickness mostly repeats.", "note": "This is one small glass. Its step scatters from glass to glass by 0.6 to 1.2 V, depending on the layer, so only the mean of many is a prediction. A state's shares are as the DFT code divides it among the atoms, and another division would give other shares.", "zero_of_the_shifts": "The blank only adds HfO₂ to HfO₂, which should shift nothing, yet its vacuum step lies 0.26 ± 0.05 V from that of the stack with no layer, for an unknown cause. So the zero of these shifts is unsure by about that much, and those from the blank were mostly more negative than the measured ones. This layer's mean shift is negative from the blank and positive from the stack with no layer, so the calculation doesn't show which way it moves a threshold.", "threshold_shift_of_all_cells_V": {"mean": -0.103, "standard_error": 0.061, "cells": 128, "mean_from_the_stack_with_no_layer": 0.162}, "r2SCAN": {"vacuum_step_hafnia_less_silica_eV": -1.159, "slab_gap_eV": 4.253, "highest_filled_state_shares": {"Si": 0.02, "O": 0.94, "Hf": 0.02, "Sc": 0.02, "Be": 0.0}, "lowest_empty_state_shares": {"Si": 0.0, "O": 0.4, "Hf": 0.6, "Sc": 0.0, "Be": 0.0}, "threshold_shift_V": -0.26, "largest_force_left_eV_per_angstrom": 0.035, "dopants": {"Be": {"effective_coordination_number": 3.12, "oxygen_bond_angstrom": 1.603, "share_of_its_oxygens_on_Si": 1.0, "share_of_its_oxygens_on_Hf": 0.0}, "Sc": {"effective_coordination_number": 5.11, "oxygen_bond_angstrom": 2.089, "share_of_its_oxygens_on_Si": 0.42, "share_of_its_oxygens_on_Hf": 0.65}}, "Si_O_Si_bridges": 41, "oxygens_on_one_Si": 14, "O_O_bonds": 0}, "structure_from_the_learned_potentials": {"cell_angstrom": [10.5, 10.5, 28.0], "elements": "Si O O Si Si Si Si O O Si Si O Si O O O O O O Si O O Si O O O O Si O Si O Si O O O O O O Si O O O Si O Si O Si Si O Si O Si Si O O Si O O O O O O O Si O Si O O O O O O O O O Hf Hf Hf O O O Hf O Hf O Hf O Hf Hf Hf O O O Hf O O Hf Hf O O Hf Hf O O O Hf O O Hf O O Hf O O O O O Hf Hf O O Hf O O Hf O O Hf Hf O O O O O O O O O O O Hf O O O Sc O Sc O Be O O O Sc O O O Sc Sc Sc O Be O O", "tags": "0001100000110101011101100110010111110111010011111000110111100100101010101212122222122221221121121121212111221112112121221122122221112112112111221111111111111111111", "positions_angstrom": [[0.76, 0.581, 5.773], [4.452, 4.374, 7.939], [8.65, 3.185, 6.662], [5.993, 1.654, 13.928], [9.14, 4.525, 10.414], [4.683, 7.5, 6.473], [5.706, 1.906, 5.866], [0.191, 9.733, 6.48], [2.17, 0.05, 5.121], [8.631, 1.666, 6.073], [10.349, 7.791, 12.946], [4.568, 8.151, 10.32], [9.533, 9.768, 7.623], [1.662, 3.916, 13.099], [4.379, 6.017, 5.86], [10.495, 4.614, 11.236], [1.183, 1.844, 6.699], [1.579, 2.209, 10.813], [7.9, 3.441, 10.682], [8.86, 1.43, 13.379], [5.341, 3.475, 5.601], [6.866, 8.785, 11.476], [5.789, 5.34, 13.843], [3.704, 10.429, 7.376], [3.813, 7.754, 7.829], [5.769, 10.096, 9.181], [10.394, 8.12, 11.331], [9.352, 4.511, 7.266], [2.787, 3.875, 5.962], [0.306, 4.75, 12.844], [4.206, 8.718, 5.482], [6.865, 4.654, 11.106], [10.244, 9.726, 9.103], [9.537, 4.136, 13.607], [7.418, 3.285, 17.118], [8.218, 10.413, 13.312], [7.197, 1.58, 5.323], [8.764, 7.547, 13.311], [4.3, 4.818, 9.486], [8.108, 5.76, 10.992], [8.646, 0.603, 7.316], [5.805, 5.088, 9.985], [1.56, 3.396, 6.91], [2.054, 3.38, 8.455], [3.363, 7.612, 9.373], [7.484, 2.391, 13.451], [0.68, 9.1, 10.293], [2.695, 2.607, 9.755], [1.941, 8.317, 9.622], [7.62, 7.162, 7.621], [9.89, 1.242, 5.08], [4.726, 0.668, 8.406], [6.079, 8.657, 9.98], [3.709, 3.666, 10.427], [8.622, 8.436, 7.618], [1.13, 1.187, 11.993], [6.921, 7.511, 9.127], [3.693, 1.364, 9.417], [4.234, 5.263, 14.288], [9.582, 4.357, 8.862], [0.354, 4.46, 6.631], [1.241, 10.264, 11.23], [4.675, 0.869, 5.146], [4.265, 4.461, 6.315], [10.046, 1.566, 12.297], [3.661, 10.243, 5.751], [3.264, 6.035, 9.664], [8.454, 5.859, 7.037], [0.581, 6.34, 13.188], [5.608, 1.663, 7.483], [6.096, 4.477, 12.5], [6.298, 7.531, 6.734], [2.293, 8.613, 19.055], [6.54, 1.575, 22.918], [10.096, 8.727, 19.329], [5.102, 1.574, 21.392], [2.846, 3.354, 14.53], [10.358, 5.069, 21.388], [6.214, 10.323, 21.105], [8.985, 5.068, 22.856], [3.688, 6.829, 20.912], [10.352, 1.573, 21.389], [7.322, 10.409, 17.363], [5.1, 8.575, 21.397], [3.686, 10.327, 20.909], [7.687, 10.322, 22.49], [8.946, 3.314, 20.904], [3.416, 6.796, 18.736], [7.69, 6.822, 22.49], [7.691, 3.319, 22.488], [1.938, 7.012, 17.154], [2.274, 4.896, 18.555], [3.729, 8.579, 22.87], [0.54, 5.293, 17.112], [7.499, 4.976, 19.015], [8.94, 6.824, 20.905], [3.492, 10.292, 18.717], [8.673, 10.363, 18.866], [1.288, 8.574, 22.917], [10.051, 5.115, 19.113], [2.437, 6.824, 22.494], [8.779, 3.305, 18.767], [6.223, 3.322, 21.096], [9.9, 10.281, 17.135], [7.304, 8.587, 15.594], [3.483, 3.334, 18.826], [0.974, 3.321, 21.097], [6.546, 5.07, 22.917], [0.795, 1.464, 17.251], [10.209, 3.252, 17.196], [4.58, 6.561, 17.056], [2.439, 3.322, 22.491], [5.746, 0.446, 12.897], [1.962, 2.134, 15.825], [0.966, 6.824, 21.104], [4.788, 8.472, 19.147], [0.964, 10.325, 21.103], [8.575, 6.788, 18.812], [2.435, 10.325, 22.494], [8.981, 8.574, 22.86], [6.439, 6.802, 13.499], [6.076, 1.554, 17.524], [3.73, 1.574, 22.866], [3.696, 3.32, 20.908], [6.106, 4.973, 17.501], [6.215, 6.825, 21.106], [1.294, 5.071, 22.917], [10.351, 8.574, 21.39], [5.106, 5.071, 21.393], [1.97, 4.878, 15.691], [4.78, 3.293, 17.27], [1.939, 10.128, 16.885], [8.937, 10.324, 20.903], [4.811, 5.096, 19.224], [7.529, 1.652, 19.048], [6.541, 8.573, 22.92], [4.8, 1.542, 19.255], [9.938, 7.146, 17.334], [1.288, 1.577, 22.918], [10.099, 1.531, 19.183], [0.782, 8.638, 17.711], [9.363, 5.329, 15.9], [3.734, 5.073, 22.862], [8.98, 1.568, 22.863], [3.193, 6.618, 15.46], [4.814, 10.356, 17.28], [2.069, 9.927, 14.627], [2.305, 1.64, 18.605], [6.889, 10.063, 12.506], [7.182, 6.69, 17.238], [3.172, 8.395, 14.747], [0.464, 8.915, 13.947], [8.617, 3.599, 15.263], [9.374, 1.556, 14.946], [4.695, 2.583, 14.129], [7.581, 8.558, 18.987], [6.198, 8.624, 17.452], [8.179, 10.32, 15.526], [7.964, 6.77, 15.191], [6.49, 1.177, 15.435], [7.418, 7.538, 12.498], [6.721, 4.944, 15.173], [2.039, 1.08, 13.323]]}, "structure_after_r2SCAN": {"cell_angstrom": [10.5, 10.5, 28.0], "elements": "Si O O Si Si Si Si O O Si Si O Si O O O O O O Si O O Si O O O O Si O Si O Si O O O O O O Si O O O Si O Si O Si Si O Si O Si Si O O Si O O O O O O O Si O Si O O O O O O O O O Hf Hf Hf O O O Hf O Hf O Hf O Hf Hf Hf O O O Hf O O Hf Hf O O Hf Hf O O O Hf O O Hf O O Hf O O O O O Hf Hf O O Hf O O Hf O O Hf Hf O O O O O O O O O O O Hf O O O Sc O Sc O Be O O O Sc O O O Sc Sc Sc O Be O O", "tags": "0001100000110101011101100110010111110111010011111000110111100100101010101212122222122221221121121121212111221112112121221122122221112112112111221111111111111111111", "positions_angstrom": [[0.76, 0.581, 5.773], [4.452, 4.374, 7.939], [8.65, 3.185, 6.662], [5.951, 1.574, 13.588], [9.121, 4.61, 10.386], [4.683, 7.5, 6.473], [5.706, 1.906, 5.866], [0.191, 9.733, 6.48], [2.17, 0.05, 5.121], [8.631, 1.666, 6.073], [10.344, 7.761, 12.89], [4.557, 8.132, 10.297], [9.533, 9.768, 7.623], [1.683, 3.912, 12.816], [4.379, 6.017, 5.86], [10.488, 4.85, 11.138], [1.183, 1.844, 6.699], [1.516, 2.181, 10.667], [7.91, 3.498, 10.584], [8.827, 1.336, 13.146], [5.341, 3.475, 5.601], [6.92, 8.678, 11.332], [5.665, 5.262, 13.584], [3.704, 10.429, 7.376], [3.813, 7.754, 7.829], [5.764, 10.065, 9.13], [10.421, 8.086, 11.279], [9.352, 4.511, 7.266], [2.787, 3.875, 5.962], [0.342, 4.784, 12.739], [4.206, 8.718, 5.482], [6.809, 4.632, 11.005], [10.241, 9.746, 9.104], [9.568, 4.094, 13.416], [7.24, 3.178, 16.749], [8.219, 10.318, 13.065], [7.197, 1.58, 5.323], [8.767, 7.425, 13.15], [4.257, 4.832, 9.47], [8.014, 5.811, 11.008], [8.646, 0.603, 7.316], [5.773, 5.146, 9.908], [1.56, 3.396, 6.91], [2.054, 3.38, 8.455], [3.347, 7.607, 9.358], [7.469, 2.308, 13.17], [0.689, 9.095, 10.265], [2.712, 2.606, 9.724], [1.935, 8.332, 9.565], [7.62, 7.162, 7.621], [9.89, 1.242, 5.08], [4.726, 0.668, 8.406], [6.061, 8.62, 9.91], [3.704, 3.667, 10.422], [8.622, 8.436, 7.618], [1.108, 1.196, 11.867], [6.906, 7.458, 9.093], [3.721, 1.367, 9.43], [4.101, 5.198, 13.959], [9.582, 4.357, 8.862], [0.354, 4.46, 6.631], [1.291, 10.217, 11.238], [4.675, 0.869, 5.146], [4.265, 4.461, 6.315], [10.018, 1.521, 12.09], [3.661, 10.243, 5.751], [3.208, 6.033, 9.652], [8.454, 5.859, 7.037], [0.659, 6.354, 13.202], [5.608, 1.663, 7.483], [6.006, 4.293, 12.331], [6.298, 7.531, 6.734], [2.109, 8.519, 18.638], [6.358, 1.491, 22.5], [9.926, 8.624, 18.916], [4.92, 1.49, 20.974], [2.787, 3.2, 14.252], [10.175, 4.986, 20.97], [6.032, 10.239, 20.688], [8.802, 4.984, 22.438], [3.506, 6.746, 20.495], [10.17, 1.49, 20.972], [7.128, 10.318, 17.014], [4.917, 8.491, 20.98], [3.504, 10.243, 20.492], [7.505, 10.238, 22.072], [8.764, 3.23, 20.487], [3.227, 6.7, 18.324], [7.508, 6.738, 22.073], [7.508, 3.235, 22.07], [1.735, 6.921, 16.748], [2.085, 4.811, 18.182], [3.546, 8.495, 22.452], [0.379, 5.213, 16.751], [7.326, 4.889, 18.618], [8.758, 6.74, 20.488], [3.302, 10.207, 18.306], [8.492, 10.27, 18.48], [1.106, 8.49, 22.5], [9.88, 5.058, 18.711], [2.255, 6.74, 22.077], [8.586, 3.227, 18.374], [6.041, 3.238, 20.679], [9.724, 10.185, 16.76], [7.15, 8.519, 15.248], [3.287, 3.231, 18.406], [0.791, 3.238, 20.679], [6.363, 4.986, 22.5], [0.606, 1.388, 16.907], [10.04, 3.164, 16.819], [4.357, 6.43, 16.648], [2.257, 3.238, 22.074], [5.753, 0.378, 12.537], [1.928, 2.095, 15.652], [0.784, 6.74, 20.686], [4.606, 8.388, 18.726], [0.782, 10.241, 20.686], [8.393, 6.71, 18.402], [2.253, 10.241, 22.076], [8.798, 8.49, 22.443], [6.405, 6.657, 13.169], [5.91, 1.477, 17.138], [3.548, 1.49, 22.449], [3.513, 3.236, 20.491], [5.913, 4.887, 17.114], [6.033, 6.741, 20.689], [1.111, 4.987, 22.5], [10.169, 8.491, 20.972], [4.924, 4.987, 20.976], [1.801, 4.747, 15.362], [4.584, 3.209, 16.846], [1.787, 10.064, 16.529], [8.754, 10.241, 20.486], [4.622, 4.997, 18.819], [7.355, 1.57, 18.671], [6.358, 8.489, 22.503], [4.623, 1.468, 18.837], [9.714, 7.119, 16.883], [1.106, 1.493, 22.501], [9.922, 1.446, 18.781], [0.595, 8.55, 17.293], [9.122, 5.214, 15.666], [3.552, 4.989, 22.445], [8.798, 1.485, 22.445], [2.97, 6.516, 15.052], [4.619, 10.288, 16.859], [2.083, 9.895, 14.41], [2.103, 1.534, 18.292], [6.897, 9.934, 12.301], [6.951, 6.638, 16.899], [3.126, 8.347, 14.434], [0.378, 8.916, 13.899], [8.504, 3.484, 14.988], [9.328, 1.472, 14.705], [4.645, 2.48, 13.811], [7.405, 8.477, 18.614], [6.01, 8.56, 17.077], [8.095, 10.201, 15.236], [7.824, 6.687, 14.932], [6.417, 1.074, 15.083], [7.512, 7.279, 12.169], [6.546, 4.868, 14.924], [2.023, 1.207, 13.198]]}, "run_times": ["melt and quench of 2 cells with the learned potential PET-MAD, 64 runs (163 atoms): 2,626 to 5,977 s each on 4 vCPUs (AMD EPYC, Intel Xeon).", "r²SCAN relaxation, 128 runs (163 atoms): 97 to 1,027 s each on 16 vCPUs (AMD EPYC, Intel Xeon).", "HSE06 single point, 4 runs (163 atoms): 608 to 987 s each on 16 vCPUs (AMD EPYC, Intel Xeon)."]}